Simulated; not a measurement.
{"formula": "Rb2CeNpS6", "space_group": "Fm-3m", "property": "relaxed structure and formation energy", "method": {"name": "r²SCAN+rVV10", "program": "dft", "known_error": "On compounds of Pa to Cm in our tests, with or without rVV10, it missed over 50 measured formation enthalpies by 0.07 to 0.08 eV per atom and 147 volumes by 2.2% on average."}, "notes": ["A learned potential took the relaxation's first steps, and DFT finished it. No distortion of lower symmetry was looked for, except any that an order of spins or orbitals brings, so the crystal may be unstable against one.", "The values with spin–orbit coupling rest on a further run, with no atom moved and the spins started along c. All the others leave it out. With Pa to Cm we haven't tested the coupling's effect on the formation energy against measurement, and it can differ much between functionals and between programs.", "The hull is built from a list of measured and predicted phases of these elements, in the same method. Most of those were relaxed by a learned potential and then loosely by DFT, which in a few left the potential's cell as it was.", "In our tests the cohesive energies of Th to Cm missed by up to 1 eV per atom.", "The formation energy is relative to bcc Rb, fcc Ce, α-Np and orthorhombic S₈.", "Our list of phases has no other structure of this formula, so none was compared.", "r²SCAN leaves the 4f electron of trivalent Ce at the Fermi level, which can make an insulator a metal. A partly filled 4f shell has several states in r²SCAN, and a calculation can end in one that is up to 0.1 eV per atom above the lowest.", "A partly filled 5f shell has several states in r²SCAN, and a calculation can end in one that is up to 0.1 eV per atom above the lowest, with another gap and another ranking of the magnetic orders.", "The moments on neptunium are the spins alone, without the orbital moment, which opposes the spin and is usually as large or larger. The real moments on neptunium, and their order, may be quite different, or they may vanish.", "Neptunium has no stable isotope, so this crystal is radioactive.", "With spin–orbit coupling a gap in r²SCAN+rVV10 is usually too narrow, so it needn't be nearer the real one than the gap without.", "r²SCAN+rVV10 can choose the wrong magnetic order, or give one to a crystal that really has none."], "caution": "Some of these results are doubtful; see the notes after them.", "structure": {"cell": {"a": 10.404}, "sites": [["Rb", "8c", 0.25, 0.25, 0.25], ["Ce", "4a", 0, 0, 0], ["Np", "4b", 0.5, 0.5, 0.5], ["S", "24e", 0.2577, 0, 0]], "relaxed_in": "r²SCAN+rVV10", "before_relaxation": {"source": "a calculated one from the Alexandria database", "space_group": "Fm-3m", "cell": {"a": 10.5}, "sites": [["Rb", "8c", 0.25, 0.25, 0.25], ["Ce", "4a", 0, 0, 0], ["Np", "4b", 0.5, 0.5, 0.5], ["S", "24e", 0.2577, 0, 0]]}}, "values": {"formation_energy_eV_per_atom": -1.556, "energy_above_hull_meV_per_atom": 146, "cohesive_energy_eV_per_atom": 4.49, "band_gap_eV": 0.47, "gap_is_direct": true, "least_direct_gap_eV": 0.47, "density_g_per_cm3": 4.37, "volume_Å3_per_atom": 28.15, "magnetic_order": "antiferromagnetic", "kind_of_order_is_decided_in_this_method": true, "net_moment_μB_per_formula_unit": 0.0, "formation_energy_with_spin_orbit_eV_per_atom": -1.572, "band_gap_with_spin_orbit_eV": 0.34, "dimensions_of_bonding": 3, "is_polar": false, "nearest_neighbours_Å": {"Np–S": 2.52, "Ce–S": 2.68, "Rb–S": 3.68}, "neighbours": {"Rb": "12 S at 3.68 Å [RbS₁₂ cuboctahedron]", "Ce": "6 S at 2.68 Å [CeS₆ octahedron]", "Np": "6 S at 2.52 Å [NpS₆ octahedron]", "S": "1 Np at 2.52 Å, 1 Ce at 2.68 Å and 4 Rb at 3.68 Å"}, "lowest_mixture_of_other_formulas": [{"formula": "RbCe2S6", "space_group": "Immm", "share_of_atoms": 0.45, "formation_energy_eV_per_atom": -1.725, "structure_is_by_analogy": true}, {"formula": "Rb2NpS3", "space_group": "C2/m", "share_of_atoms": 0.4, "formation_energy_eV_per_atom": -1.73, "structure_is_from": "Alexandria"}, {"formula": "RbNp2S6", "space_group": "Immm", "share_of_atoms": 0.15, "formation_energy_eV_per_atom": -1.56, "structure_is_from": "OQMD"}], "energy_above_that_mixture_meV_per_atom": 146}, "notes_on_the_results": {"notes": ["Through its 6 S, Ce shares corners with 6 Np. Through its 6 S, Np shares corners with 6 Ce. That count leaves out Rb.", "Its gap is called direct or indirect in the zone of the magnetic cell, which is twice as large as the crystal's primitive cell and folds its bands. r²SCAN puts the filled 5f levels of neptunium too high and the empty ones too low, so the real gap may be much wider than r²SCAN's.", "Spin–orbit coupling changes the gap by at most a third, and on average narrows the direct gaps by under a third of the least one, so the bands are taken not to be inverted by it.", "Its Ce comes out tetravalent, with no moment, which is doubtful in a compound without N, O, F or Cl: in our tests Ce was trivalent in all 30 such compounds that had a gap and a measured structure, though most of their formulas ask for that. So the real crystal, if it exists, may have moments on Ce, and then a narrower gap or none, whatever the method's usual error."]}, "run_times": {"relaxation_and_ground_state": ["The learned potential PET-OMat, first guess at the structure, which DFT may not use (10 atoms): 9 s on 4 vCPUs (Intel Xeon).", "r²SCAN+rVV10 single point, 7 runs: from 27 s (10 atoms, 4×4×4 k-mesh, light settings) to 2.0 min (10 atoms, 3×3×3 k-mesh, spin-polarised) on 4 vCPUs (Intel Xeon), summing to 7.4 min.", "r²SCAN+rVV10 single point, 4 runs (20 atoms, spin-polarised): from 19 s (32 k-points, light settings) to 40 s (64 k-points) on 16 vCPUs (Intel Xeon), summing to 2.2 min.", "r²SCAN+rVV10 relaxation (10 atoms, 4×4×4 k-mesh, spin-polarised, 4 steps): 21 s on 16 vCPUs (Intel Xeon).", "r²SCAN+rVV10 single point with band energies, 5 runs (20 atoms, spin-polarised): from 38 s (64 k-points, bands at 6 k-points) to 61 s (64 k-points, bands at 46 k-points) on 16 vCPUs (Intel Xeon), summing to 3.7 min.", "r²SCAN+rVV10+SOC single point with band energies, 2 runs (20 atoms, 25 k-points): 4.7 min (bands at 8 k-points) and 38 min (with a search for the band edges over many further k-points) on 16 vCPUs (Intel Xeon).", "Together these used 13 vCPU-hours."]}}